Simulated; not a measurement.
{"material": "rock-salt MgO with 2 Be for Mg in 16 formula units, with its cations in a quasi-random order, stress-free", "wanted": "its energy against competing phases", "series": ["rock-salt MgO with n times 1 Be for Mg, with its cations in a quasi-random order, stress-free: the share changes", "rock-salt MgO with 2 M for Mg in 16 formula units, with its cations in a quasi-random order, stress-free: M changes", "rock-salt MO with 2 Be for M in 16 formula units, with its cations in a quasi-random order, stress-free: M changes"], "method": "Plane-wave PAW DFT in VASP 6.6.1 (a patched build, r10), at 0 K and without spin, in a neutral periodic cell, Mg₁₄Be₂O₁₆. It has a cutoff of 600 eV, mostly the GW potentials, a correction for Pulay stress, and 16 k-points, moved a quarter of a step off Γ. Its cations' order is the one in that cell whose pair correlations are nearest to a random alloy's. The learned potential PET-MAD searched for distortions from 198 shaken starts, and PBEsol relaxed its lowest 2 minima and went on from the lowest. As each Be can leave its site in many ways, the stress-free cell at first had three searches, of which a later one replaced the first only if PBEsol put it 3 meV per formula unit lower. Each functional relaxed the atoms and the lattice itself, and went on downhill wherever a vibration at Γ was unstable, alone or with a strain, whose stiffness was taken from the learned potential. So only distortions with this cell's period were tried. PBEsol then relaxed the cell again from the lowest minimum of at least eight more searches, each four times as long as the first and from another seed. None ended in another form of this phase that was clearly lower. Lower forms may remain. Each other phase has its own search and relaxations, in a cell and on a k-mesh of its own. The wurtzite cell had no test of its vibrations in DFT. The wurtzite's search gave more than one form that PBEsol put within 20 meV per formula unit of its lowest, or within 5 meV for each 1% less volume, so r²SCAN+rVV10 and the LDA relaxed each of them. HSE06's energies are for the r²SCAN+rVV10 structures, as PBEsol's on a fine k-mesh plus the hybrid's change from it on a coarse one.", "definitions": "A formula unit is that of the undoped host, MgO, with its share of any added or missing atoms. Energies have no zero-point or thermal part, and no surfaces. A cell's framework is the bonds of the cations on Mg's sites, up to 1.3 times each one's mean length. The cell counts as its phase while it keeps most of the ideal framework's bonds, gains few others, and keeps roughly its shape, so it may be tilted, distorted, or rebuilt around a dopant. Coordinations are Hoppe's effective ones. Wurtzite includes its flattened form, in which each atom has five bonds. Other compounds of these elements, which weren't tried, may lie lower.", "known_errors": ["Against measurements, where the first method is judged by marks that were set beforehand.", "Whether (Be,Mg)O films grow as rock salt or as wurtzite, in r²SCAN+rVV10, PBEsol, the LDA and HSE06: it's right in 2, 2, 2 and 2 of 2 (mark 100%). That passes.", "No energy of splitting has a check against measurements.", "In four cases, finer k-meshes moved these energies by up to 1.5 meV per formula unit (6% of that difference), and HSE06's by up to 4 meV (1% of that one).", "A doped cell is one arrangement, and not an average over them. So the arrangement, and the cell's shape, can decide the sign of a change, and of a trend with the share.", "The learned potential slightly favours polar forms. Of the first 135 cells that were searched again from another seed, two ended lower, by 1 and 4 meV per formula unit. "], "a_formula_unit_could_split_into": {"rock-salt MgO": 0.875, "wurtzite BeO": 0.125}, "the wurtzite phase's energy over the rock-salt one's, in meV per formula unit": {"r²SCAN+rVV10": 85.7, "PBEsol": 67.6, "LDA": 91.1, "HSE06": 42.7, "methods_agree_on_the_sign": "yes"}, "its energy over the compounds into which it could split, in meV per formula unit": {"r²SCAN+rVV10": 184.1, "PBEsol": 176.8, "LDA": 183.7, "HSE06": 183.0, "methods_agree_on_the_sign": "yes"}, "changes": {"from": "rock-salt MgO, stress-free", "the wurtzite phase's energy over the rock-salt one's, in meV per formula unit": {"r²SCAN+rVV10": -69.6, "PBEsol": -65.2, "LDA": -71.2, "HSE06": -60.0, "methods_agree_on_the_sign": "yes"}}, "each_phase_in_r²SCAN+rVV10": {"rock-salt": {"space_group": "Cm", "a_b_c_A": [4.179, 4.163, 4.163], "volume_per_formula_unit_A3": 18.11, "mean_bond_A_and_coordination": {"Be": [1.627, 3.0], "Mg": [2.083, 5.9]}, "framework's_bonds": {"ideal": 96, "lost": 6, "new": 0}, "largest_shift_from_an_ideal_site_A": 0.78, "HSE06_gap_eV": 6.44}, "wurtzite": {"space_group": "P2/m", "a_b_c_A": [3.384, 3.365, 4.223], "volume_per_formula_unit_A3": 20.79, "mean_bond_A_and_coordination": {"Mg": [2.021, 4.8], "Be": [1.714, 3.8]}, "framework's_bonds": {"ideal": 64, "lost": 1, "new": 15}, "largest_shift_from_an_ideal_site_A": 0.85, "HSE06_gap_eV": 4.96}, "rock-salt MgO": {"space_group": "Fm-3m", "a_b_c_A": [4.187, 4.187, 4.187], "volume_per_formula_unit_A3": 18.35, "mean_bond_A_and_coordination": {"Mg": [2.093, 6.0]}, "framework's_bonds": {"ideal": 48, "lost": 0, "new": 0}, "largest_shift_from_an_ideal_site_A": 0.0, "HSE06_gap_eV": 6.66}, "wurtzite BeO": {"space_group": "P6_3mc", "a_b_c_A": [2.691, 2.691, 4.37], "volume_per_formula_unit_A3": 13.7, "mean_bond_A_and_coordination": {"Be": [1.645, 4.0]}, "framework's_bonds": {"ideal": 16, "lost": 0, "new": 0}, "largest_shift_from_an_ideal_site_A": 0.03, "HSE06_gap_eV": 9.6}}, "run_times": ["a search with the learned potential PET-MAD, 5 runs (8 to 32 atoms): 26 to 204 s each on 16 vCPUs (AMD EPYC).", "a search with the learned potential PET-MAD, 17 runs (32 atoms): 98 to 192 s each on 32 vCPUs (AMD EPYC, Intel Xeon).", "PBEsol relaxation in VASP, 9 runs (32 atoms): 18 to 134 s each on 32 vCPUs (AMD EPYC, Intel Xeon).", "PBEsol forces on displaced atoms in VASP, 8 runs (32 atoms): 297 to 487 s each on 32 vCPUs (AMD EPYC, Intel Xeon).", "r²SCAN+rVV10 relaxation in VASP, 3 runs (32 atoms): 235 to 678 s each on 32 vCPUs (AMD EPYC).", "PBEsol permittivity and Born charges by perturbation theory in VASP, 2 runs (32 atoms): 293 to 353 s each on 32 vCPUs (AMD EPYC).", "r²SCAN+rVV10 forces on displaced atoms in VASP, 3 runs (32 atoms): 284 to 425 s each on 32 vCPUs (AMD EPYC).", "LDA relaxation in VASP, 3 runs (32 atoms): 42 to 184 s each on 32 vCPUs (AMD EPYC).", "LDA forces on displaced atoms in VASP, 5 runs (32 atoms): 53 to 248 s each on 32 vCPUs (AMD EPYC, Intel Xeon).", "r²SCAN+rVV10 relaxation under constant forces in VASP, 2 runs (32 atoms): 382 to 460 s each on 32 vCPUs (AMD EPYC).", "PBEsol relaxation under constant forces in VASP, 2 runs (32 atoms): 95 to 110 s each on 32 vCPUs (AMD EPYC, Intel Xeon).", "LDA permittivity and Born charges by perturbation theory in VASP (32 atoms): 261 s on 32 vCPUs (AMD EPYC).", "LDA relaxation under constant forces in VASP, 2 runs (32 atoms): 105 to 106 s each on 32 vCPUs (AMD EPYC).", "r²SCAN+rVV10 levels on a fine mesh in VASP (32 atoms): 109 s on 32 vCPUs (AMD EPYC).", "PBEsol levels on a fine mesh in VASP, 3 runs (32 atoms): 67 to 129 s each on 32 vCPUs (AMD EPYC, Intel Xeon).", "LDA levels on a fine mesh in VASP (32 atoms): 110 s on 32 vCPUs (AMD EPYC).", "HSE06 single point in VASP, 4 runs (8 to 32 atoms): 30 to 399 s each on 32 vCPUs (AMD EPYC, Intel Xeon).", "dielectric-dependent hybrid single point in VASP (32 atoms): 410 s on 32 vCPUs (AMD EPYC).", "PBEsol relaxation in VASP, 4 runs (8 to 16 atoms): 9 to 29 s each on 16 vCPUs (AMD EPYC, Intel Xeon).", "PBEsol forces on displaced atoms in VASP (16 atoms): 86 s on 16 vCPUs (AMD EPYC).", "r²SCAN+rVV10 relaxation in VASP, 2 runs (8 to 16 atoms): 57 to 439 s each on 16 vCPUs (AMD EPYC, Intel Xeon).", "PBEsol permittivity and Born charges by perturbation theory in VASP (16 atoms): 111 s on 16 vCPUs (Intel Xeon).", "r²SCAN+rVV10 forces on displaced atoms in VASP (16 atoms): 383 s on 16 vCPUs (AMD EPYC).", "LDA relaxation in VASP, 2 runs (8 to 16 atoms): 5 to 36 s each on 16 vCPUs (Intel Xeon).", "LDA forces on displaced atoms in VASP (16 atoms): 42 s on 16 vCPUs (AMD EPYC).", "PBEsol levels on a fine mesh in VASP, 2 runs (8 to 16 atoms): 25 to 38 s each on 16 vCPUs (AMD EPYC, Intel Xeon)."]}